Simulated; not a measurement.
{"formula": "Bi2ZrO5", "space_group": "Pnma", "property": "elastic stiffness", "method": {"name": "r²SCAN, from the stresses under small strains with the atoms relaxed, at 0 K", "program": "dft", "known_error": "In our tests of r²SCAN on semiconductors and insulators without moments, the bulk modulus was typically 6% from the measured one (167 crystals), and the shear modulus 4%, mostly too high (57)."}, "notes": ["The values leave out spin–orbit coupling.", "The remaining notes are on the crystal's structure and ground state.", "The gap in r²SCAN is typically 20 to 30% too narrow, by our tests.", "With spin–orbit coupling a gap in r²SCAN is usually too narrow, so it needn't be nearer the real one than the gap without."], "caution": "Some of these results are doubtful; see the notes after them.", "values": {"bulk_modulus_GPa": null, "shear_modulus_GPa": null, "young_modulus_GPa": null, "poisson_ratio": null, "elastically_stable": null, "elastic_constants_GPa": null, "density_g_per_cm3": 9.16}, "structure": {"cell": {"a": 9.943, "b": 6.845, "c": 6.28}, "sites": [["Bi", "8d", 0.1731, 0.0003, 0.0208], ["Zr", "4c", 0.4978, 0.25, 0.9387], ["O", "4c", 0.2069, 0.25, 0.6632], ["O", "4c", 0.314, 0.25, 0.1345], ["O", "4c", 0.4917, 0.25, 0.587], ["O", "8d", 0.0843, 0.0308, 0.3464]], "relaxed_in": "r²SCAN", "starting_structure": "a calculated one from the Alexandria database"}, "ground_state": {"method": "r²SCAN", "program": "dft", "energy_above_hull_meV_per_atom": 53, "magnetic_order": "none"}, "notes_on_the_results": {"notes": ["A strain of about 1% moves atoms by up to 0.57 Å, and that cell ends about 5 meV per atom below the relaxed crystal. So the crystal is unstable, or only a small barrier keeps it from a lower structure, and there are no reliable elastic constants. Atoms of the site Bi move furthest, one of them roughly along [011], under the strain ε₃ = +1%, ε₆ = −1.5% (x along a and y in the plane of a and b).", "A linear fit to the stresses all the same gives, in GPa, C₁₁ = 243, C₁₂ = 80.6, C₁₃ = 59.1, C₂₂ = 258, C₂₃ = 69.7, C₃₃ = 149, C₄₄ = −46.1, C₅₅ = 69.7, C₆₆ = −70.9 (atoms relaxed under strains of about 1%, x along a and y in the plane of a and b). By those the crystal would be mechanically unstable, but such a fit can't show that it is. These numbers may be far off, and don't count as results.", "That fit includes the lower structure's stress, so its numbers aren't this crystal's.", "The remaining notes are on the crystal's structure and ground state.", "The ground state's band edges weren't searched for again with spin–orbit coupling, so its gap with that may be too wide."]}, "run_times": {"this_property": ["r²SCAN relaxation in a fixed cell for the elastic constants, 6 runs (32 atoms, 48 k-points): from 42 s (6 steps) to 75 s (11 steps) on 16 vCPUs (AMD EPYC), summing to 5.7 min."]}}